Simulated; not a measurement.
{"formula": "C8H12MnN10O2", "space_group": "Cc", "property": "orbital make-up of the electronic states", "method": {"name": "r²SCAN+rVV10, with Löwdin's projections of the states", "program": "our DFT code", "known_error": "In our tests on 61 crystals, our DFT code and VASP agreed within 0.05 eV on a centre and 1 point on a share nine times in ten, but another choice of orbitals often changes a share by 10 to 60% of itself, and typically moves a centre by 0.1 eV, or by 0.3 for an early metal's d and 0.7 for a metal's p."}, "notes": ["Our DFT code projects the states on free atoms' orbitals, made orthogonal by Löwdin's method, and our own script averages over energy, so counts and shares are approximate.", "A shell's centre is the mean energy of the middle 80% of its filled states, over all its element's atoms, and its marks are the means around their 10% and 90% points. Its count includes its share of the bonds, so a formally empty shell has one too.", "Energies are from the valence-band top, and states are counted down to −12 eV. A shell may have gaps between its marks, so its centre is a mean and needn't be a level. Weight in a distant band can pull a mark far out, and the centre too.", "The shares of the highest filled and the lowest empty state are means over any states that are degenerate with them. Those within 0.3 eV can differ, since a flatter band nearby can outweigh that state.", "The rest of the states lies in shells that aren't named, such as most elements' outer s, or in no orbital, as between the atoms. Most metals' empty p shells aren't projected on, so their neighbours' counts and shares take in part of that weight.", "The remaining notes are on the crystal's structure and ground state.", "Without a U, the gap in r²SCAN+rVV10 of a compound with moments on an open d shell can be several times too narrow.", "r²SCAN+rVV10 can choose the wrong magnetic order, or give one to a crystal that really has none."], "caution": "Some of these results are doubtful; see the notes after them.", "values": {"filled_shells": {"Mn 3d": {"electrons_per_atom": 5.2, "centre_eV": -1.88, "lower_mark_eV": -4.8, "upper_mark_eV": -0.1}, "C 2p": {"electrons_per_atom": 2.4, "centre_eV": -5.91, "lower_mark_eV": -9.2, "upper_mark_eV": -3.5}, "O 2p": {"electrons_per_atom": 4.7, "centre_eV": -4.92, "lower_mark_eV": -8.6, "upper_mark_eV": -2.2}, "N 2p": {"electrons_per_atom": 3.1, "centre_eV": -5.33, "lower_mark_eV": -10.0, "upper_mark_eV": -2.3}, "H 1s": {"electrons_per_atom": 0.6, "centre_eV": -6.14, "lower_mark_eV": -10.8, "upper_mark_eV": -3.9}}, "shares_within_0.3_eV_of_the_valence_band_top_percent": {"Mn 3d": 62, "N 2p": 19, "O 2p": 7, "C 2p": 2, "the rest": 9}, "shares_within_0.3_eV_of_the_conduction_band_bottom_percent": {"C 2p": 36, "N 2p": 26, "Mn 3d": 21, "O 2p": 10, "H 1s": 2, "the rest": 5}, "shares_of_the_highest_filled_state_percent": {"Mn 3d": 62, "N 2p": 21, "O 2p": 6, "C 2p": 2, "the rest": 9}, "shares_of_the_lowest_empty_state_percent": {"C 2p": 34, "N 2p": 27, "Mn 3d": 23, "O 2p": 7, "H 1s": 3, "the rest": 6}}, "structure": {"cell": {"a": 9.279, "b": 18.164, "c": 8.326, "beta": 114.25}, "sites": [["Mn", "4a", 0.0005, 0.1328, -0.0015], ["C", "4a", 0.0081, 0.0165, 0.6979], ["C", "4a", 0.0159, 0.442, 0.8331], ["C", "4a", 0.1566, 0.445, 0.7819], ["C", "4a", 0.2856, 0.4909, 0.913], ["C", "4a", 0.2929, 0.2326, 0.2844], ["C", "4a", 0.3386, 0.1778, 0.7339], ["C", "4a", 0.3508, 0.2274, 0.5959], ["C", "4a", 0.4854, 0.1809, 0.907], ["O", "4a", 0.2927, 0.4416, 0.3954], ["O", "4a", 0.3971, 0.2919, 0.6287], ["N", "4a", 0.0619, 0.0521, 0.2105], ["N", "4a", 0.0894, 0.0549, 0.8453], ["N", "4a", 0.1823, 0.0551, 0.3712], ["N", "4a", 0.1993, 0.0074, 0.951], ["N", "4a", 0.2079, 0.2069, 0.1216], ["N", "4a", 0.2255, 0.2573, 0.0126], ["N", "4a", 0.304, 0.1967, 0.4339], ["N", "4a", 0.3169, 0.3093, 0.1052], ["N", "4a", 0.3625, 0.2959, 0.2783], ["N", "4a", 0.3881, 0.4532, 0.0541], ["H", "4a", 0.0112, 0.2624, 0.4527], ["H", "4a", 0.0882, 0.3426, 0.3934], ["H", "4a", 0.0489, 0.4152, 0.9609], ["H", "4a", 0.1212, 0.4707, 0.6529], ["H", "4a", 0.2001, 0.3895, 0.7762], ["H", "4a", 0.2368, 0.1974, 0.7566], ["H", "4a", 0.2639, 0.1424, 0.4184], ["H", "4a", 0.3127, 0.1215, 0.6842], ["H", "4a", 0.3659, 0.3974, 0.0622], ["H", "4a", 0.4186, 0.0884, 0.2344], ["H", "4a", 0.4644, 0.1495, 1.0069], ["H", "4a", 0.4721, 0.0028, 0.3394]], "relaxed_in": "r²SCAN+rVV10", "starting_structure": "a measured one from the Crystallography Open Database"}, "ground_state": {"method": "r²SCAN+rVV10", "program": "our DFT code", "energy_above_hull_meV_per_atom": 203, "magnetic_order": "antiferromagnetic"}, "notes_on_the_results": {"notes": ["What a shell has below the lowest energy that is counted, as in the 2s bands of N, O and F, is left out, so its count can be short. That limit may run through a band here, so the marks and centres of N 2p and H 1s may depend on it.", "The remaining notes are on the crystal's structure and ground state.", "Its volume ends 7% smaller than in the measured structure from which it began."]}, "run_times": {"this_property": ["Our DFT code, r²SCAN+rVV10 single point with density of states (66 atoms, 4×4×4 k-mesh, 8×8×8 k-mesh for the density of states, spin-polarised): 17 min on 16 vCPUs (AMD EPYC)."]}}